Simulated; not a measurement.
{"formula": "Ni8PtB2", "space_group": "C2/m", "property": "orbital make-up of the electronic states", "method": {"name": "r²SCAN, with Löwdin's projections of the states", "program": "our DFT code", "known_error": "In our tests on 61 crystals, our DFT code and VASP agreed within 0.05 eV on a centre and 1 point on a share nine times in ten, but another choice of orbitals often changes a share by 10 to 60% of itself, and typically moves a centre by 0.1 eV, or by 0.3 for an early metal's d and 0.7 for a metal's p."}, "notes": ["Our DFT code projects the states on free atoms' orbitals, made orthogonal by Löwdin's method, and our own script averages over energy, so counts and shares are approximate.", "A shell's centre is the mean energy of the middle 80% of its filled states, over all its element's atoms, and its marks are the means around their 10% and 90% points. Its count includes its share of the bonds, so a formally empty shell has one too.", "Energies are from the Fermi level, and states are counted down to −12 eV, or −17 for B 2p. A shell may have gaps between its marks, so its centre is a mean and needn't be a level. Weight in a distant band can pull a mark far out, and the centre too.", "Densities of states are of both spins, and are converged to about 5%, except beside narrow peaks and in dips. Those at the Fermi level are averaged over about 0.1 eV, so beside a steep edge they take in its tail.", "The rest of the states lies in shells that aren't named, such as most elements' outer s, or in no orbital, as between the atoms. Most metals' empty p shells aren't projected on, so their neighbours' counts and shares take in part of that weight.", "These states are calculated without spin–orbit coupling, which would split Pt 5d."], "caution": "The crystal's structure or ground state is in some doubt; see the notes after the results.", "structure": {"cell": {"a": 6.309, "b": 9.413, "c": 3.9, "beta": 103.34}, "sites": [["Ni", "4g", 0, 0.2592, 0], ["Ni", "4i", 0.3981, 0, 0.2089], ["Ni", "8j", 0.2001, 0.1327, 0.585], ["Pt", "2a", 0, 0, 0], ["B", "4h", 0, 0.3181, 0.5]], "relaxed_in": "r²SCAN", "starting_structure": "a calculated one from the Alexandria database"}, "values": {"filled_shells": {"Ni 3d": {"electrons_per_atom": 8.8, "centre_eV": -1.95, "lower_mark_eV": -4.3, "upper_mark_eV": -0.5}, "Pt 5d": {"electrons_per_atom": 9.0, "centre_eV": -4.01, "lower_mark_eV": -5.5, "upper_mark_eV": -0.8}, "B 2p": {"electrons_per_atom": 2.8, "centre_eV": -4.74, "lower_mark_eV": -6.7, "upper_mark_eV": -2.3}}, "states_at_the_fermi_level_per_eV_per_atom": 0.79, "mean_states_per_eV_per_atom_in_ranges_from_the_fermi_level": {"−1.5 to 0 eV": 1.9, "−0.3 to 0 eV": 1.34, "0 to 0.3 eV": 0.66, "0 to 1.5 eV": 0.47}, "shares_at_the_fermi_level_percent": {"Ni 3d": 80, "Pt 5d": 11, "B 2p": 2, "the rest": 6}, "states_at_the_fermi_level_per_eV_per_atom_of_its_element": {"Ni 3d": 0.87, "Pt 5d": 1.0, "B 2p": 0.11}}, "ground_state": {"method": "r²SCAN", "program": "our DFT code", "energy_above_hull_meV_per_atom": 98, "magnetic_order": "ferromagnetic", "kind_of_order_is_decided_in_this_method": false}, "notes_on_the_results": {"notes": ["Within 1.5 eV of the Fermi level the density of states, per eV and atom and averaged over about 0.1 eV, is highest (2.28) at −0.95 eV. Within 1.5 eV of the Fermi level it is lowest (0.30) at the upper end of that range.", "The remaining notes are on the crystal's structure and ground state.", "The magnetic order is undecided, since the lowest states are too close to rank with confidence. DFT often gives a metal weak moments that the real one lacks, so this one's may not be real.", "The moments vanish in a run with spin–orbit coupling, so the magnetic order that is given may exist only without it."]}, "run_times": {"this_property": ["Our DFT code, r²SCAN single point with density of states, 2 runs (11 atoms, 2,873-point k-mesh for the density of states, spin-polarised): 3.5 min (441 k-points) and 6.0 min (1,694 k-points) on 16 vCPUs (Intel Xeon)."]}}